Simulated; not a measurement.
{"formula": "GeSi2O6", "space_group": "C2/c", "property": "point defect", "of": {"defect": "Si vacancy"}, "method": {"name": "r²SCAN supercell at one k-point, searched from several starting structures in PBEsol, corrected for its size, and set against HSE06's band edges", "program": "VASP 6.6.1, with our DFT code for the band edges and the permittivity, and pydefect 0.10.1 for the correction"}, "notes": ["Charges from +2 to −4 were calculated, in a supercell of 72 atoms whose images lie 10.5 Å apart. There, at one mean-value k-point, away from Γ, VASP relaxed 41 defect structures with PBEsol, and then, with r²SCAN, the best at each charge that the defect held. A relaxation stops, often at its first step in the second functional, once it is predicted to gain under 4 meV more in the first or 8 meV in the second, and that gain is counted. One that runs out of steps may have up to 50 meV left. The size correction (after Kumagai and Oba) uses a static permittivity of 3.7 to 5.1 by axis.", "Each charge's spin was chosen at a k-point that splits degenerate levels, and in PBEsol unless another came close there, so a higher one may be the true one. Only the nearest neighbours are listed, so longer bonds may be left out.", "The remaining notes are on the crystal's structure and ground state.", "The gap in r²SCAN is typically 20 to 30% too narrow, by our tests."], "caution": "Some of these results are doubtful; see the notes after them.", "structure": {"cell": {"a": 10.458, "b": 10.718, "c": 5.202, "beta": 120.38}, "sites": [["Ge", "4e", 0, 0.2088, 0.25], ["Si", "8f", 0.2117, 0.4201, 0.2928], ["O", "8f", 0.1145, 0.1161, 0.5543], ["O", "8f", 0.1092, 0.297, 0.1539], ["O", "8f", 0.1745, 0.4807, 0.5319]], "relaxed_in": "r²SCAN", "starting_structure": "a calculated one from the Alexandria database"}, "values": {"stable_charges": null, "transition_levels": null, "formation_energy_with_fermi_level_at_valence_band_top_eV": null, "formation_energy_with_fermi_level_in_mid_gap_eV": null}, "ground_state": {"method": "r²SCAN", "program": "our DFT code", "energy_above_hull_meV_per_atom": 42, "magnetic_order": "none"}, "notes_on_the_results": {"notes": ["The band edges are HSE06's, by our DFT code, 6.6 eV apart. Aligned by the mean electrostatic potential, HSE06's valence-band top lies 0.87 eV below r²SCAN's, and its conduction-band bottom 0.35 eV above r²SCAN's, whose gap is 5.41 eV with the supercell's settings. Unless it is said below, a deep level stays put while those edges move, so its depth changes by that edge's shift.", "The defect's levels aren't settled, since at a charge of 0 and −2 the whole cell rearranged. Started from the same rearrangement, the perfect supercell gains nothing that matters in PBEsol, so the rearrangement is the defect's own, and reaches too far for this cell.", "The study goes on without counting those runs of the defect, so none of the numbers below is settled. As the Fermi level rises through the gap, the defect's charge goes from +2 to +1, then 0, then −1, then −2, then −3, then −4. (+2/+1) lies 0.64 eV above the valence-band top and 5.99 eV below the conduction-band bottom. (+1/0) lies 2.02 eV above the valence-band top and 4.61 eV below the conduction-band bottom. (0/−1) lies 2.55 eV above the valence-band top and 4.08 eV below the conduction-band bottom. (−1/−2) lies 4.23 eV above the valence-band top and 2.40 eV below the conduction-band bottom. (−2/−3) lies 4.32 eV above the valence-band top and 2.31 eV below the conduction-band bottom. (−3/−4) lies 6.61 eV above the valence-band top and 0.02 eV below the conduction-band bottom.", "At a charge of −4, one O atom nearby moves 1.1 Å away from the site, and then has 1 Si at 1.62 Å and 1 Ge at 1.91 Å, while 3 other O atoms move 0.6 to 0.8 Å. At a charge of −3, with one unpaired electron and 93% of the atoms' spin on two O, one O atom nearby moves 1.1 Å away from the site, and then has 1 Si at 1.62 Å and 1 Ge at 1.90 Å, while 5 other O atoms move 0.6 to 0.8 Å. At a charge of −2, one O atom nearby moves 1.4 Å, and then has 1 O at 1.45 Å, while 2 other O atoms move 0.7 to 1.0 Å away from the site. At a charge of −1, with one unpaired electron and 77% of the atoms' spin on one O, one O atom nearby moves 1.8 Å, and then has 1 O at 1.43 Å, while one other O atom moves 1.1 Å away from the site. At a charge of 0, with two unpaired electrons and 84% of the atoms' spin on two O, one O atom nearby moves 1.7 Å, and then has 1 O at 1.46 Å.", "Formation energy, not settled: 7.61 eV with the Fermi level in mid-gap (5.72 eV at the valence-band top and −0.44 eV at the conduction-band bottom), under the conditions of growth that favour the defect most, with a chemical potential, counted from the element at 0 K, of −6.86 eV for Si, in equilibrium with O₂ gas at 1000 K and 1 bar and solid SiO₂ from the Materials Project. Under the conditions that favour it least, it costs 3.25 eV more. Where the energy is below zero, the defect would form until it had moved the Fermi level. These energies put the crystal 42 meV per atom above its competing phases of other formulas, so it is taken as level with them, which narrows the chemical potentials' range or fixes them.", "At a charge of 0 the defect can capture an electron from the conduction-band bottom, which frees 4.08 eV. Its luminescence isn't settled, since its levels aren't, so these numbers are only for information. The atoms then move, by 11.0 amu^½ Å in mass-weighted distance, and give 1.88 eV to phonons, so the emission peaks at 2.20 eV. Of that relaxation, 0.42 eV is the correction for the cell's size, mostly for the ions' polarisation beyond it. The motion and its forces are only those within the cell. By the forces that set off that motion, the phonons' mean energy is 56 meV, and so the Huang–Rhys factor is 33. That makes the band 0.76 eV wide at half its height in the cold, and 0.86 eV at 300 K. The two states' parabolas cross 0.65 eV up, which is the classical barrier to capture without light. Any error in HSE06's gap passes into these energies.", "At a charge of 0, −1 and −2 at least one starting structure didn't settle, or rearranged the whole cell, and is left out. At a charge of −2 or above, the vacancy's holes can bond the anions around it in many ways. So further starting structures brought those anions together, or moved one towards the empty site. The most promising new structures, if any, were also relaxed in r²SCAN, and count where it finds them clearly lower. A still lower one isn't ruled out. That near the conduction-band bottom, and at so high a charge, (−3/−4) may not lie in the gap at all, given the error of the correction for the cell's size.", "These further numbers aren't settled. States at a charge of 0 and −2 aren't counted, since the whole cell rearranged. If they are counted, then by r²SCAN's own states, at +2, +1, 0, −1, −2, −3 and −4, (+2/0) lies 0.10 eV above the valence-band top, (0/−2) lies 2.73 eV below the conduction-band bottom and (−2/−3) lies 0.88 eV below the conduction-band bottom. The formation energy in mid-gap is then 5.92 eV, under the conditions of growth that favour the defect most.", "The remaining notes are on the crystal's structure and ground state.", "The crystal's relaxation moved far from the starting structure."], "on_the_method": {"known_error": "This sort of defect wasn't checked systematically, but donors' levels deeper than 0.1 eV were 0.4 eV from measured ones on average, and anion vacancies' 0.6 eV; formation energies were 0.5 eV off for Schottky and Frenkel pairs, nearly all in halides, and a like calculation of neutral oxygen vacancies was 0.8 eV off."}}, "run_times": {"this_property": ["Our DFT code, r²SCAN single point (18 atoms, 45 k-points): 8 s on 4 vCPUs (Intel Xeon 6975P-C).", "Our DFT code, HSE06 single point (18 atoms, 24 k-points): 36 s on 16 vCPUs (AMD EPYC).", "Our DFT code, r²SCAN single point with band energies (18 atoms, 90 k-points, bands at 4 k-points): 16 s on 4 vCPUs (AMD EPYC).", "Our DFT code, r²SCAN DFPT Γ-point phonons, permittivity and Born charges with their ground state (18 atoms, 45 k-points, further k-points of its own for the field's response): 29 s on 16 vCPUs (AMD EPYC).", "pydefect, finite-size charge corrections, 41 runs: 2 to 4 s each on 4 vCPUs, summing to 1.7 min.", "Its runs, timed or not, include those on the perfect crystal, and any on an element, but not those behind its hull of competing phases."]}}